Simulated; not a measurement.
{"formula": "ZrPd", "space_group": "Pmma", "property": "optical response and colour of a metal", "method": {"name": "r²SCAN", "program": "dft", "known_error": "In our tests on 21 metals, its reflectance near 633 nm missed the measured one by 4 percentage points in the median, but by 19 to 28 in copper, TiN and AuAl₂, and in an earlier test by 38 in VN."}, "notes": ["The spectrum is that of independent particles, without local fields or spin–orbit coupling. The free electrons' damping isn't calculated, but taken as 0.1 eV. The transitions between bands are smeared by 0.1 eV, and their lifetimes, which would smooth peaks and dips, are left out.", "A reflectance is a flat surface's at normal incidence, and the colour is that of its mirror reflection in daylight. They and ε are means over polarisations. The film is free-standing and has that mean ε, and the sunlight is AM1.5G. The sphere is far smaller than the wavelength, and a value for a range is a mean over photon energy.", "The lowest plasmon is taken as the first energy at which ε₁ rises through zero with an ε₂ under 2, or under 5 if that zero is sharp. The strongest peak of energy loss can lie far higher. Over 8 eV ε₁ often grazes zero, so the plasmon can be many eV wide, and another zero could have counted. Its energy hasn't been tested against measurement."], "structure": {"cell": {"a": 4.755, "b": 2.986, "c": 5.159}, "sites": [["Zr", "2e", 0.25, 0, 0.2151], ["Pd", "2f", 0.25, 0.5, 0.6873]], "relaxed_in": "r²SCAN", "starting_structure": "a calculated one from the Open Quantum Materials Database"}, "values": {"unscreened_plasma_energy_of_free_electrons_eV": 5.32, "least_unscreened_plasma_energy_over_polarisations_eV": 4.69, "polarisation_of_plasmon_and_onset": "along b", "lowest_plasmon_eV": 12.23, "interband_onset_eV": null, "reflectance_percent": {"450 nm": 39, "550 nm": 48, "633 nm": 58, "650 nm": 59}, "permittivity_at_633_nm": {"ε1": -6.3, "ε2": 12}, "interband_ε2": {"0.5 eV": 55, "0.75 eV": 45, "1 eV": 35, "1.25 eV": 31, "1.5 eV": 23, "2 eV": 12, "3 eV": 9.9, "5 eV": 11}, "plasmonic_quality_−ε1/ε2_at_633_nm": 0.52, "colour_CIELAB": {"L*": 76, "a*": 4, "b*": 11, "C*": 11}, "sunlight_absorbed_by_an_opaque_piece_percent": 39, "daylight_through_a_10_nm_film_percent": 38, "width_of_hyperbolic_range_eV": 0.0, "absorption_of_a_small_sphere_in_water_um2_per_um3": {"400 to 700 nm": 21, "700 to 1350 nm": 5.0}, "mean_interband_ε2_from_800_to_2500_nm": 37}, "ground_state": {"method": "r²SCAN", "program": "dft", "energy_above_hull_meV_per_atom": 61, "magnetic_order": "none"}, "notes_on_the_results": {"notes": ["The free electrons' plasma energy is 5.32 eV (4.7 along a, 6.3 along b and 4.8 along c). The plasmon is given for light polarised along b, where the crystal conducts best. That polarisation's ε₁ first rises through zero at 2.85 eV, but with an ε₂ of 7.7 that is too damped to count as a plasmon. The lowest zero that is sharp, or has little loss, is the plasmon at 12.23 eV.", "Up to 8 eV, the mean ε₂ of the transitions between bands has a local peak of 14 at 4.4 eV. For light polarised along b, the ε₂ of the transitions between bands is already over 1 at 0.3 eV, the lowest energy that is looked at, so no onset is given. A clear window, in which it stays under 1 just above the plasmon, is looked for only where the plasmon lies under 5 eV.", "At 633 nm, by axis, ε is −3.9 + 14i along a, −12 + 14i along b and −3.2 + 9.6i along c. Depending on the polarisation, it reflects 54% along a, 69% along b and 50% along c, a contrast of 19 points.", "The absorption of a small sphere of it in water has no strong, clear peak between 0.5 and 5 eV, but rises to 48 μm² per μm³ by 5 eV. The sphere's plasmon needs ε₁ near −3.5 and a small ε₂.", "From 4.09 eV to 5.22 eV, ε₁ is negative for one polarisation and positive for another, and that is the widest of several such stretches. But to count as hyperbolic it has to be larger in size than ε₂ in both, and no such range is 0.05 eV wide. Within that stretch it comes nearest at 4.46 eV, where ε is 1.7 + 13i along a, −3.7 + 16i along b and 3.1 + 13i along c.", "The remaining notes are on the crystal's structure and ground state.", "The crystal lies 61 meV per atom above another structure of this formula, one from the Materials Project in space group Cmcm."]}, "run_times": {"this_property": ["r²SCAN single point with independent-particle optics (4 atoms, 792 k-points, 396-point k-mesh for the optics, 75 bands, k·p interpolation between the k-points): 1.9 min on 4 vCPUs (Intel Xeon)."]}}